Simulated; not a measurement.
{"what": "The passage of one In atom through graphene with a Stone–Wales defect.", "series": ["Metals through graphene with a Stone–Wales defect (the metal changes)", "In through openings in graphene (the opening changes)", "In through sheets with a Stone–Wales defect (the sheet changes)"], "method": "Plane-wave PAW DFT in our DFT code, with a smooth cutoff about 390 eV, Gaussian smearing of 0.05 eV, a dipole correction and a search for lower electronic states at each minimum and top. Structures, and every value that names no other method, are from r²SCAN+rVV10 on a shifted 2×2 k-mesh, at its own lattice constant. The values of HSE06+rVV10, rev-vdW-DF2, RPBE are single points at those structures, and not their own minima or saddles. HSE06's rVV10 has our DFT code's own fitted damping. RPBE has no dispersion. Each value under energies includes the change that r²SCAN+rVV10 gave on a shifted 4×4 k-mesh. The periodic cell is neutral, with one guest, and the sheet free-standing, with no substrate, metal film or field. Energies are static, with no zero-point or thermal terms, and with collinear spin and no spin–orbit coupling.", "search": "The learned potential PET-MAD-S 1.6 proposed the structures: it dropped the atom on up to ten spots of each face (or of one, where they're alike) and put it at 16 random places in the sheet, all within 2.5 Å of the defect's middle, and relaxed 15 ways through, of which 1 had its minima relaxed in DFT. The minima and tops given here were then relaxed in r²SCAN+rVV10, with every atom free and the cell fixed, the tops by a climbing elastic band. The atom was also dropped into the widest channel in r²SCAN+rVV10 itself. The path is the lowest over all those hops, which may be joined through copies by symmetry. Hops that looked far lower than the highest weren't climbed. No path was tried on which the atom stays behind in place of one of the sheet's, so a lower route may exist.", "lab_check": "The barriers are unchecked, as we found no measured one for a metal's passage through a known opening. Against related measurements, mostly on supported sheets or bulk crystals, r²SCAN+rVV10 missed two of our marks. Taking a top under the free atom's energy plus 0.3 eV as passable, it gave 4 of 5 reported outcomes (3 of them inferred with DFT's help), but not the only one that was blocked, Au at bilayer silica. For K on graphene it gave a binding 46% (0.46 eV) stronger, and a height just over 7% lower, than those on graphite, against marks of 25% and 7%. It met our marks on 6 bond lengths in graphene's holes (1.2% off on average; 4 are EXAFS fits of N-doped carbon powders) and on adatoms' sites and magnetism (5 of 6 right, but not Co's site).", "known_errors": "The search can miss a lower path or minimum. A second one, with other random starts and twice the effort, moved 5 of 58 random cases' barriers by over 0.1 eV: one down by 0.4 eV (53%), and four up by 8 to 14%. Another learned potential led DFT to a barrier over 0.1 eV lower in 2 of 27 (by 4 to 5%), and to such a deeper minimum in 1 of 28 (by 7% of its binding). Cells about twice as large moved 10 barriers by 0.05 eV on average (1.5% of their mean, but 45% of the smallest), and their binding energies by up to 7%, though the cases that depend most on the k-mesh weren't among them. In 4 cases VASP, on the same structures, differed by up to 0.02 eV in the barrier (at most 8%) and up to 0.13 eV in the binding energy (29% of that one).", "definitions": "A minimum counts if the guest has pulled none of the sheet's atoms from its place and lies within 3.3 Å of the defect's axis, or else only where no other was found. A landing is the lowest such one that an atom dropped from that side relaxed into, which can lie within the sheet, or at which the proposed paths stopped at over 0.5 Å from the middle on that side, if the way from there has the same top. A barrier is the path's top over that landing, so it leaves out the energy to get away again afterwards. The binding energy is the free atom's and the empty sheet's, less that of the deepest minimum that counts, which needn't lie on the path. A height is over the sheet's middle plane, as that lies about the atom. The solid metal is tetragonal In.", "empty_sheet": {"cell": "C72", "unstrained_lattice_constant_A": 2.455, "faces_are_alike": true, "widest_straight_channel_radius_to_the_nuclei_A": 1.5, "buckling_A": 1.22, "cell_moment_muB": {"r²SCAN+rVV10": 0.0, "HSE06+rVV10": 0.0, "rev-vdW-DF2": 0.0, "RPBE": 0.0}, "work_function_of_the_upper_face_eV": 4.31, "about": "This is the lowest form that was found from starts near the plain cut. One whose atoms have hopped to other sites could be lower.", "largest_move_as_the_opening_relaxed_A": 0.65}, "free_atom_moment_muB": {"r²SCAN+rVV10": 1.0, "HSE06+rVV10": 1.0, "rev-vdW-DF2": 1.0, "RPBE": 1.0}, "outcome": "In the atom's deepest minimum the rotated bond has turned back, so the defect is gone, which gains the sheet alone 5.3 eV in r²SCAN+rVV10. The lowest path that was found goes by way of that healed sheet, so its top is no barrier for passing through the defect, and neither that nor a binding energy is given.", "landing_from_above": {"height_A": 2.51, "nearest_neighbours_A": {"C": [2.66, 2.71, 2.71, 2.72, 2.72]}, "guest_hirshfeld_moment_muB": 0.08, "guest_bader_charge_e": 0.63, "largest_move_of_a_sheet_atom_A": 0.07, "cell_moment_muB": {"r²SCAN+rVV10": 0.0, "HSE06+rVV10": 1.0, "rev-vdW-DF2": 0.0, "RPBE": 0.0}, "about_the_moments": "On the finer k-mesh r²SCAN+rVV10 gives the cell 0.82 μB, so these moments, and the splitting of any levels, come partly from the coarser one.", "work_function_of_the_upper_face_eV": 3.73}, "deepest_minimum": {"height_A": 2.4, "nearest_neighbours_A": {"C": [2.79, 2.79, 2.79, 2.79, 2.79, 2.79]}, "guest_hirshfeld_moment_muB": 0.0, "guest_bader_charge_e": 0.71, "sheet_bonds_opened": ["C–C from 1.47 to 2.46 Å", "C–C from 1.47 to 2.45 Å"], "sheet_bonds_made": ["C–C from 2.45 to 1.42 Å", "C–C from 2.45 to 1.43 Å"], "largest_move_of_a_sheet_atom_A": 0.98, "cell_moment_muB": {"r²SCAN+rVV10": 0.0, "HSE06+rVV10": 0.82, "rev-vdW-DF2": 0.0, "RPBE": 0.0}, "about_the_moments": "On so coarse a k-mesh a hybrid can give a sheet with little or no gap a false moment.", "work_function_of_the_upper_face_eV": 3.05}, "top_of_the_path": {"height_A": 0.07, "nearest_neighbours_A": {"C": [1.98, 1.99, 2.21, 2.26]}, "guest_hirshfeld_moment_muB": 0.02, "guest_bader_charge_e": 1.4, "sheet_bonds_opened": ["C–C from 1.47 to 3.48 Å", "C–C from 1.47 to 3.31 Å"], "largest_move_of_a_sheet_atom_A": 2.7, "cell_moment_muB": {"r²SCAN+rVV10": 1.0, "HSE06+rVV10": 1.0, "rev-vdW-DF2": 1.0, "RPBE": 1.0}, "work_function_of_the_upper_face_eV": 4.31, "energy_of_bending_the_sheet_alone_eV": 8.88}, "path": {"about": "From above to below, in r²SCAN+rVV10, without the finer mesh. Energies count from the landing from above, and the images' include the smearing's entropy.", "steps": [{"minimum_eV": 0.0, "height_A": 2.51, "nearest_neighbours_A": {"C": [2.66, 2.71, 2.71, 2.72, 2.72]}}, {"hop": "not climbed, as it looked far lower than the highest"}, {"minimum_eV": 0.1, "height_A": 2.5, "nearest_neighbours_A": {"C": [2.55, 2.56]}}, {"hop": "climbed", "top_eV": 7.16, "images_height_A": [2.5, 2.32, 2.49, 2.41, 2.25, 0.07, -2.08, -2.51, -2.5], "images_eV": [0.08, 0.26, 0.76, -4.55, 4.94, 7.16, 4.84, 0.32, 0.08], "images_cell_moment_muB": [1.0, 0.0, 0.0, 0.0, 1.0, 1.0, 1.0, 1.0, 1.0], "its_dips_relaxed": [{"minimum_eV": -4.56, "height_A": 2.4, "nearest_neighbours_A": {"C": [2.79, 2.79, 2.79, 2.79, 2.79, 2.79]}}]}, {"minimum_eV": 0.1, "height_A": -2.5, "nearest_neighbours_A": {"C": [2.55, 2.56]}}, {"hop": "not climbed, as it looked far lower than the highest"}, {"minimum_eV": 0.0, "height_A": -2.51, "nearest_neighbours_A": {"C": [2.66, 2.71, 2.71, 2.72, 2.72]}}], "crosses_this_far_from_the_axis_A": 0.3}, "structures": {"about": "Cartesian positions in Å, from r²SCAN+rVV10, of the guest and of 24 of the sheet's atoms about its way.", "cell": [[14.728, 0.0, 0.0], [-7.364, 12.755, 0.0], [0.0, 0.0, 14.0]], "empty": ["C -0.31 -0.54 -0.22", "C 0.31 0.54 0.22", "C -1.68 2.41 0.21", "C -0.36 1.84 0.38", "C -1.77 3.87 0.25", "C 1.77 -3.87 -0.25", "C 0.36 -1.84 -0.38", "C 1.68 -2.41 -0.21", "C 1.77 0.61 0.38", "C 2.93 -0.25 0.21", "C 0.72 2.67 0.61", "C 1.95 1.96 0.61", "C 0.66 4.04 0.56", "C 2.92 -1.69 0.00", "C 4.24 0.40 0.25", "C 3.17 2.60 0.56", "C -4.24 -0.40 -0.25", "C -3.17 -2.60 -0.55", "C -2.93 0.25 -0.21", "C -1.77 -0.61 -0.38", "C -2.92 1.69 0.00", "C -0.66 -4.04 -0.55", "C -1.95 -1.96 -0.61", "C -0.72 -2.67 -0.61"], "landing_from_above": ["In 0.57 0.99 2.80", "C -0.32 -0.55 -0.28", "C 0.32 0.55 0.19", "C -1.69 2.42 0.20", "C -0.35 1.83 0.39", "C -1.77 3.87 0.26", "C 1.77 -3.87 -0.28", "C 0.35 -1.83 -0.43", "C 1.68 -2.41 -0.24", "C 1.76 0.61 0.39", "C 2.94 -0.26 0.20", "C 0.73 2.68 0.67", "C 1.96 1.97 0.67", "C 0.66 4.05 0.62", "C 2.92 -1.68 -0.02", "C 4.23 0.40 0.26", "C 3.18 2.60 0.62", "C -4.23 -0.40 -0.28", "C -3.17 -2.60 -0.59", "C -2.93 0.25 -0.24", "C -1.76 -0.61 -0.43", "C -2.92 1.69 -0.02", "C -0.67 -4.05 -0.59", "C -1.96 -1.97 -0.68", "C -0.73 -2.68 -0.68"], "deepest_minimum": ["In -1.87 1.08 2.39", "C 0.62 -0.36 0.03", "C -0.61 0.35 0.01", "C -1.84 2.49 -0.02", "C -0.61 1.78 0.00", "C -1.84 3.91 -0.03", "C 1.84 -3.90 0.02", "C 0.62 -1.78 0.03", "C 1.84 -2.48 0.03", "C 1.85 0.35 0.03", "C 3.07 -0.36 0.03", "C 0.62 2.49 0.00", "C 1.85 1.77 0.02", "C 0.62 3.90 0.00", "C 3.07 -1.77 0.03", "C 4.30 0.35 0.02", "C 3.07 2.48 0.02", "C -4.30 -0.36 -0.02", "C -3.07 -2.49 0.01", "C -3.08 0.35 -0.02", "C -1.84 -0.36 0.00", "C -3.08 1.78 -0.03", "C -0.61 -3.90 0.02", "C -1.84 -1.78 0.02", "C -0.61 -2.49 0.03"], "top_of_the_path": ["In -0.28 0.19 -0.63", "C 0.64 -1.29 -2.00", "C 1.33 -0.20 -2.17", "C -1.85 2.59 -0.36", "C -0.63 2.12 -0.86", "C -1.87 3.98 -0.10", "C 1.81 -3.91 0.04", "C 0.51 -2.07 -0.79", "C 1.80 -2.55 -0.36", "C 2.06 0.54 -1.16", "C 3.09 -0.29 -0.57", "C 0.63 2.71 -0.72", "C 1.91 1.93 -0.77", "C 0.62 4.03 -0.23", "C 3.01 -1.75 -0.40", "C 4.28 0.39 -0.20", "C 3.07 2.55 -0.26", "C -4.34 -0.35 0.19", "C -3.15 -2.53 0.22", "C -3.09 0.34 0.09", "C -1.97 -0.49 0.17", "C -3.05 1.79 -0.07", "C -0.66 -3.95 0.18", "C -1.93 -1.87 0.04", "C -0.69 -2.60 -0.18"]}, "run_times": ["relaxation with r²SCAN+rVV10 in our DFT code (2 atoms): 4 s on 8 vCPUs (AMD EPYC).", "starting structures, relaxed by the learned potential PET-MAD-S 1.6 (72 atoms): 119 s on 4 vCPUs (AMD EPYC).", "r²SCAN+rVV10 relaxations in our DFT code, with searches for lower electronic states, 13 runs (72 to 73 atoms): 66 to 327 s each on 16 vCPUs (AMD EPYC).", "a search for resting places and paths, by the learned potential PET-MAD-S 1.6 (73 atoms): 1,201 s on 8 vCPUs (AMD EPYC).", "r²SCAN+rVV10 climbing elastic band in our DFT code, with a search for lower electronic states at its top, 2 runs (73 atoms): 448 to 2,919 s each on 16 vCPUs (AMD EPYC).", "single points in our DFT code, with searches for lower electronic states, by r²SCAN+rVV10, rev-vdW-DF2, RPBE, 5 runs (1 to 73 atoms): 239 to 1,374 s each on 16 vCPUs (AMD EPYC, Intel Xeon).", "HSE06+rVV10 single point in our DFT code, started from r²SCAN+rVV10's, with searches for lower electronic states, 5 runs (1 to 73 atoms): 25 to 38 s each on one H200.", "single points in our DFT code, with searches for lower electronic states, by r²SCAN+rVV10 (72 atoms): 119 s on 16 vCPUs (AMD EPYC).", "r²SCAN+rVV10 relaxation of the solid metal in our DFT code (1 atoms): 24 s on 8 vCPUs (AMD EPYC)."]}